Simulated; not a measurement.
{"formula": "AmI3O9", "space_group": "P2_1/c", "property": "refractive index and optical absorption", "method": {"name": "r²SCAN by independent particles, moved to HSE06's gap, without excitons, local fields, phonons or spin–orbit coupling", "program": "dft", "known_error": "We have no test on magnets, and in our tests on 54 other crystals with direct gaps over 1.2 eV, it missed the refractive index measured below the gap by 3% on average."}, "notes": ["Spin–orbit coupling, which is left out, splits a partly filled f shell, and may change the gap and this spectrum markedly.", "The onsets share the error of HSE06's gap. We have no test on such magnets, and in our tests on four magnetic dioxides of actinides HSE06 missed the measured gap by 0.3 eV on average.", "Coordinates of k are in the reciprocal axes of the conventional cell.", "The remaining notes are on the crystal's structure and ground state.", "Nearly all the compounds of Am from which the hull is built are copies of like elements' compounds, so a missing competing phase is likelier than usual.", "A partly filled 5f shell has several states in r²SCAN, and a calculation can end in one that is up to 0.1 eV per atom above the lowest, with another gap and another ranking of the magnetic orders. In our tests against measurement, r²SCAN bound trivalent americium too weakly, by about 0.8 eV for each Am atom, and tetravalent by 0.4. So it can make americium divalent where it really isn't.", "The ground state's moments on americium are the spins alone, without the orbital moments that spin–orbit coupling brings. In trivalent americium, the usual kind, the orbital moment cancels the spin, so americium may really have no moment.", "r²SCAN puts the filled 5f levels of americium too high and the empty ones too low, so the real gap may be much wider than r²SCAN's, as it was by 1.5 to 2 eV in our tests of three dioxides.", "With spin–orbit coupling a gap in r²SCAN is usually too narrow, so it needn't be nearer the real one than the gap without.", "r²SCAN can choose the wrong magnetic order, or give one to a crystal that really has none."], "caution": "Some of these results are doubtful; see the notes after them.", "values": {"refractive_index_at_long_wavelengths": 1.94, "electronic_permittivity": 3.78, "refractive_index_at_589_nm": 1.98, "refractive_index_at_589_nm_by_polarisation": {"along b": 1.94, "along c": 1.97, "perpendicular to the bc plane": 2.03}, "birefringence_at_long_wavelengths": 0.087, "birefringence_at_589_nm": 0.094, "abbe_number": 37, "onset_of_direct_absorption_at_1_per_μm_eV": 3.38, "onset_above_band_gap_eV": 0.03, "onset_of_direct_absorption_at_10_per_μm_eV": 6.01, "direct_absorption_at_589_nm_per_μm": 0, "efficiency_of_an_ideal_solar_cell_0.5_μm_thick_by_direct_absorption_percent": 1.4}, "structure": {"cell": {"a": 8.821, "b": 5.922, "c": 16.823, "beta": 114.52}, "sites": [["Am", "4e", 0.1369, 0.2347, 0.0973], ["I", "4e", 0.069, 0.1841, 0.3495], ["I", "4e", 0.3587, 0.6396, 0.5217], ["I", "4e", 0.4162, 0.5961, 0.7999], ["O", "4e", 0.0641, 0.0545, 0.7051], ["O", "4e", 0.0968, 0.6102, 0.67], ["O", "4e", 0.0906, 0.0809, 0.4565], ["O", "4e", 0.1326, 0.5886, 0.4892], ["O", "4e", 0.3318, 0.5952, 0.8817], ["O", "4e", 0.3449, 0.1818, 0.2553], ["O", "4e", 0.3621, 0.0909, 0.948], ["O", "4e", 0.3687, 0.4931, 0.1323], ["O", "4e", 0.4019, 0.0255, 0.1197]], "relaxed_in": "r²SCAN", "starting_structure": "a measured one from the Crystallography Open Database"}, "ground_state": {"method": "r²SCAN", "program": "dft", "energy_above_hull_meV_per_atom": 0, "magnetic_order": "ferromagnetic", "kind_of_order_is_decided_in_this_method": false}, "notes_on_the_results": {"notes": ["Every transition is moved up by 2.72 eV, which makes the least direct gap 3.36 eV, as in HSE06. That is also its band gap, to within 0.02 eV.", "The transition across r²SCAN's least direct gap, at the zone-boundary point k = (0.5, 0, 0), is forbidden or nearly so: its Kane energy 2|p|²/m is under 0.01 eV. No transition at that point up to 3.0 eV higher has a mean Kane energy of 1 eV.", "The polarisations' onsets lie close together: their spread, from where one reaches 1 per μm to where all do, is 0.03 eV.", "Up to 10 eV, the mean ε₂, smoothed by 0.1 eV, has peaks of 0.74 at 6.0 eV and 5.6 at 8.3 eV.", "The shift exceeds the gap that it corrects, so the strength of the absorption near the edge is uncertain. Where that absorption is strong, the index is uncertain too, even at long wavelengths. In a magnet one shift for all transitions is crude, and those within an ion's own shell, which colour many such crystals, are missing. With Am, spin–orbit coupling could lower the edge by anything from almost nothing to about 1.2 eV, and no value from this spectrum is corrected for that. If p, d or f levels of Am and I form a band edge, spin–orbit coupling mixes them, which can brighten a weak or forbidden transition, though not one that parity forbids. r²SCAN misplaces the f levels of Am, so the transitions from or to them are unreliable.", "The remaining notes are on the crystal's structure and ground state.", "Another structure of this formula is level with the crystal within the error of a rough estimate, and it wasn't calculated. The estimate rests on a structure that a learned potential relaxed, and DFT didn't.", "The magnetic order is undecided, since the lowest states are too close to rank with confidence.", "The gap depends on the order: in r²SCAN and on the same k-points, another state, with opposed spins and no net moment, has a gap that is 0.06 eV wider.", "The ground state's band edges weren't searched for again with spin–orbit coupling, so its gap with that may be too wide."]}, "run_times": {"this_property": ["HSE06 single point with band energies, 2 runs (52 atoms, 8 k-points, bands at 5 k-points, spin-polarised): 20 to 21 min each on 32 vCPUs (Intel Xeon).", "PBEsol+U single point, 2 runs (52 atoms, 4 k-points, spin-polarised): 1.7 to 3.0 min each on 4 vCPUs (Intel Xeon).", "PBEsol+U search for the lowest filling of the orbitals (52 atoms, 4 k-points, spin-polarised, light settings): 2.3 min on 16 vCPUs (AMD EPYC).", "r²SCAN single point with independent-particle optics, 2 runs (52 atoms, 60 k-points, spin-polarised): 6.0 min (1 k-point for the optics, 116 empty bands) and 86 min (213 empty bands, k·p interpolation between the k-points) on 16 vCPUs (Intel Xeon).", "Together these used 47 vCPU-hours."]}}